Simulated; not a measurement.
{"formula": "RbPu(AsO4)2", "space_group": "P-1", "property": "band gap", "method": {"name": "HSE06, without phonons or spin–orbit coupling", "program": "dft", "known_error": "We have no test on such magnets, and in our tests on four magnetic dioxides of actinides HSE06 missed the measured gap by 0.3 eV on average."}, "notes": ["Whether the gap is direct is judged in the zone of the magnetic cell, which is twice as large as the crystal's primitive cell and folds its bands.", "Spin–orbit coupling, which is left out, splits a partly filled f shell, and may change this gap markedly.", "The remaining notes are on the crystal's structure and ground state.", "A partly filled 5f shell has several states in r²SCAN, and a calculation can end in one that is up to 0.1 eV per atom above the lowest, with another gap and another ranking of the magnetic orders. An order of the 5f electrons can distort a crystal far more here than it really does: in our tests it strained a cubic one by 3.5%.", "r²SCAN puts the filled 5f levels of plutonium too high and the empty ones too low, so the real gap may be much wider than r²SCAN's, as it was by 1.5 to 2 eV in our tests of three dioxides.", "r²SCAN can choose the wrong magnetic order, or give one to a crystal that really has none."], "caution": "The crystal's structure or ground state is in some doubt; see the notes after the results.", "values": {"band_gap_eV": 2.69, "gap_type": "indirect", "least_direct_gap_eV": 2.76, "band_gap_with_spin_orbit_eV": null}, "structure": {"cell": {"a": 5.205, "b": 5.471, "c": 9.05, "alpha": 73.45, "beta": 76.34, "gamma": 62.73}, "sites": [["Rb", "1a", 0, 0, 0], ["Pu", "1h", 0.5, 0.5, 0.5], ["As", "2i", 0.2022, 0.22, 0.2928], ["O", "2i", 0.1666, 0.5855, 0.6956], ["O", "2i", 0.2424, 0.8773, 0.3536], ["O", "2i", 0.3098, 0.2822, 0.438], ["O", "2i", 0.3631, 0.2815, 0.1178]], "relaxed_in": "r²SCAN", "starting_structure": "a calculated one from the Alexandria database"}, "ground_state": {"method": "r²SCAN", "program": "dft", "energy_above_hull_meV_per_atom": 42, "band_gap_eV": 1.34, "band_gap_with_spin_orbit_eV": 1.34, "magnetic_order": "antiferromagnetic", "kind_of_order_is_decided_in_this_method": false}, "notes_on_the_results": {"notes": ["HSE06 with spin–orbit coupling isn't set up here for magnets. The change that the coupling makes in r²SCAN would leave a gap of 2.69 eV, but what it does to this partly filled shell there needn't hold in HSE06.", "The remaining notes are on the crystal's structure and ground state.", "The crystal's relaxation began in space group R-3m with 12 atoms in the primitive cell, and didn't keep that symmetry.", "The ground state's moments on plutonium are the spins alone, without the orbital moments that spin–orbit coupling brings. The real moments on plutonium, and their order, may be quite different, or they may vanish.", "The magnetic order is undecided, since the states that were compared may fill their orbitals differently."]}, "run_times": {"this_property": ["HSE06 single point with band energies, 2 runs (24 atoms, 16 k-points, bands at 4 k-points, spin-polarised): 17 to 20 min each on 16 vCPUs (Intel Xeon).", "PBEsol+U single point, 2 runs (24 atoms, 6 k-points, spin-polarised): 40 to 90 s each on 4 vCPUs (Intel Xeon).", "PBEsol+U search for the lowest filling of the orbitals (24 atoms, 6 k-points, spin-polarised, light settings): 3.8 min on 4 vCPUs (Intel Xeon).", "Together these used 10 vCPU-hours."]}}